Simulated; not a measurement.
{"formula": "DyNbO4", "space_group": "I4_1/a", "property": "point defect", "of": {"defect": "interstitial H"}, "method": {"name": "HSE06 supercell at one k-point, with the atoms held where r²SCAN left them after a search in PBEsol, and corrected for its size", "program": "VASP 6.6.1, with our DFT code for the band gap and the permittivities, and pydefect 0.10.1 for the correction", "known_error": "Hydrogen's levels were 0.09 eV from measured ones on average in eight semiconductors, though in wide gaps it came out deep where a shallow state is also seen."}, "notes": ["Charges from +1 to −1 were calculated, in a supercell of 60 atoms whose images lie 9.9 Å apart. There, at one mean-value k-point, away from Γ, VASP relaxed ten defect structures with PBEsol, and then, with r²SCAN, the best at each charge that the defect held. A relaxation stops, often at its first step in the second functional, once it is predicted to gain under 4 meV more in the first or 8 meV in the second, and that gain is counted. One that runs out of steps may have up to 50 meV left. The size correction (after Kumagai and Oba) uses a static permittivity of 14 to 21 by axis.", "Only its likeliest places were calculated, so a lower one may have been missed. Only the nearest neighbours are listed, so longer bonds may be left out.", "In such a compound of Nb, HSE06's gap may be too wide as well as too narrow, and the levels' depths err with it.", "The remaining notes are on the crystal's structure and ground state.", "Dy is calculated as trivalent, with its 4f electrons held in the core, so their moment and levels are left out. Its PAW file is pslibrary's, regenerated with an added f projector that was set by agreement with VASP.", "The gap in r²SCAN is usually too narrow, but the 4f levels that are left out, above all Pr's and Tb's, can really lie inside a wide gap, and make the real one narrower still."], "caution": "Some of these results are doubtful; see the notes after them.", "values": {"host_band_gap_eV": 5.46, "stable_charges": [1, -1], "further_charges_may_be_stable": true, "transition_levels": [{"charges": "+1/-1", "above_valence_band_eV": 4.14, "below_conduction_band_eV": 1.32}]}, "structure": {"origin_choice": 2, "cell": {"a": 5.191, "c": 10.965}, "sites": [["Dy", "4a", 0, 0.25, 0.125], ["Nb", "4b", 0, 0.25, 0.625], ["O", "16f", 0.1778, 0.0003, 0.2852]], "relaxed_in": "r²SCAN", "starting_structure": "a calculated one from the Materials Project"}, "ground_state": {"method": "r²SCAN", "program": "our DFT code", "energy_above_hull_meV_per_atom": 0, "magnetic_order_without_4f_moments": "none"}, "notes_on_the_results": {"notes": ["VASP then ran HSE06 on three of the defect's structures and on the perfect cell, with the atoms held. Those are the states that were stable in r²SCAN or might become so, and the hybrid hasn't tested any other charge. The valence-band top is the perfect cell's highest level, moved by r²SCAN's step from its k-point to the true top, and the gap of 5.5 eV is HSE06's by our DFT code. The 4f electrons of Dy are held in the core, so any band edge, level or trapping that they would bring is left out.", "As the Fermi level rises through the gap, the defect's charge goes from +1 to −1. (+1/−1) lies 4.14 eV above the valence-band top and 1.32 eV below the conduction-band bottom. It takes more than one electron at once, but there the charge 0 lies 0.08 eV higher, so near that a negative U isn't shown.", "Counting from the valence-band top, the study from r²SCAN's energies, in the same gap, has (+1/−1) at 4.04 eV.", "At a charge of +1, it has 1 O at 1.00 Å. At a charge of −1, it has 1 Nb at 1.85 Å, 2 O at 2.14 to 2.17 Å and 1 Dy at 2.35 Å.", "Another form of this crystal is 3 meV per atom lower, so this one may be unstable to a distortion that this supercell can't hold."]}, "run_times": {"this_property": ["Our DFT code, r²SCAN single point (12 atoms, 75 k-points): 5 s on 4 vCPUs (Intel Xeon).", "Our DFT code, HSE06 single point with band energies (12 atoms, 32 k-points, bands at 3 k-points): 28 s on 16 vCPUs (AMD EPYC).", "Our DFT code, r²SCAN single point with band energies (12 atoms, 128 k-points, bands at 4 k-points): 5 s on 4 vCPUs (Intel Xeon).", "Our DFT code, r²SCAN DFPT Γ-point phonons, permittivity and Born charges with their ground state (12 atoms, 75 k-points): 5.8 min on 4 vCPUs (Intel Xeon 6975P-C).", "pydefect, finite-size charge corrections, 12 runs: 2 to 3 s each on 4 vCPUs (AMD EPYC), summing to 26 s.", "Its runs, timed or not, include those on the perfect crystal, and the semilocal search for the defect's structures."]}}